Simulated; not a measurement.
{"material": "amorphous N₄₆Si₄₆H₈ at 2.984 g/cm³", "nominal_atomic_percent": {"H": 8.0, "N": 46.0, "Si": 46.0}, "how_its_cells_were_made": "Learned potentials (NEPs) cooled 6 melts of about 106 atoms (starting temperature 4000 K) at 8.8 to 35 K/ps, at the stated density. Of several coolings of each, the amorphous one of lowest energy was annealed by the learned potential PET-MAD. The amorphous ones were 2 from NEP89 and 3 from the NEP fitted to PBEsol. VASP, in r²SCAN+rVV10 without spin, then relaxed each glass's atoms at 0 K. Springs hindered gas molecules from forming while it was hot. The density is an input. So fast a quench leaves far more dangling bonds than a real film has, and the composition may really crystallise or unmix.", "remarks": ["Some of these results are doubtful; see the notes after them."], "cell": "Number 5 of 5. One cell's values scatter about the glass's.", "atoms_in_the_cell": {"H": 9, "N": 49, "Si": 49}, "structure": {"method": "A learned potential's quench, last relaxed in r²SCAN+rVV10 by our DFT code.", "cubic_cell_side_angstrom": 10.485, "positions_angstrom": {"H": [[3.1, 0.92, 3.99], [10.21, 9.59, 7.79], [1.62, 5.69, 6.19], [10.29, 5.06, 9.86], [10.45, 5.79, 7.35], [5.12, 4.7, 10.07], [2.88, 9.36, 8.1], [2.58, 9.13, 5.04], [2.03, 5.75, 4.32]], "N": [[6.55, 0.72, 1.27], [9.09, 7.3, 3.1], [0.69, 3.26, 8.05], [7.41, 1.87, 4.17], [9.1, 7.56, 8.79], [4.55, 9.09, 3.79], [6.11, 1.44, 6.76], [4.59, 7.27, 1.36], [7.25, 10.03, 5.02], [10.29, 0.8, 8.72], [3.7, 9.91, 1.17], [0.76, 7.62, 4.81], [8.67, 2.61, 7.47], [6.36, 4.03, 7.54], [10.22, 3.72, 5.28], [3.98, 7.41, 8.53], [1.31, 7.75, 7.46], [0.67, 0.07, 0.98], [3.2, 4.69, 2.39], [7.2, 6.24, 1.36], [7.76, 4.62, 3.98], [9.56, 5.3, 7.39], [1.57, 0.83, 6.69], [7.17, 3.39, 1.44], [7.82, 10.1, 7.88], [1.32, 3.21, 0.22], [5.34, 3.29, 3.23], [6.55, 8.03, 9.59], [8.62, 9.84, 0.08], [4.56, 4.7, 0.43], [5.93, 8.44, 6.67], [3.72, 7.21, 5.74], [7.96, 4.7, 9.57], [5.17, 10.13, 8.83], [0.24, 2.31, 2.72], [9.19, 1.96, 0.52], [6.89, 1.97, 9.37], [6.86, 8.62, 1.9], [0.91, 10.37, 3.85], [2.41, 0.64, 9.64], [3.94, 2.12, 1.16], [8.96, 8.12, 6.14], [8.95, 0.02, 2.79], [2.03, 5.54, 8.82], [1.75, 8.18, 10.3], [6.36, 7.09, 4.18], [9.55, 4.67, 1.43], [9.56, 0.66, 5.74], [2.24, 8.15, 2.54]], "Si": [[9.92, 3.67, 6.97], [10.34, 3.11, 1.24], [0.1, 0.56, 2.52], [2.26, 7.27, 8.88], [2.65, 4.46, 4.01], [3.9, 8.57, 2.26], [9.42, 4.98, 4.47], [4.76, 4.03, 4.74], [4.44, 3.64, 1.8], [6.24, 0.97, 5.12], [2.8, 2.28, 10.37], [5.32, 8.45, 8.39], [0.97, 4.34, 9.39], [5.23, 2.96, 6.78], [3.59, 2.82, 8.34], [8.47, 0.54, 4.36], [7.42, 7.27, 2.79], [6.55, 5.52, 4.88], [1.28, 1.61, 8.2], [1.58, 7.12, 1.27], [8.07, 8.83, 9.33], [4.48, 0.38, 3.84], [7.43, 1.99, 0.52], [0.72, 0.89, 5.26], [7.52, 9.05, 6.35], [7.75, 10.01, 1.61], [7.04, 3.23, 3.19], [9.89, 0.53, 10.34], [3.58, 0.13, 8.38], [2.13, 9.84, 0.34], [6.18, 7.51, 0.73], [10.2, 5.98, 2.42], [4.27, 6.29, 7.17], [10.13, 8.2, 7.5], [7.94, 4.81, 0.81], [7.52, 3.34, 8.53], [3.54, 5.87, 1.17], [3.28, 1.34, 6.53], [9.58, 7.19, 4.8], [2.71, 4.63, 7.29], [9.12, 0.93, 7.43], [6.37, 0.72, 8.28], [8.38, 6.0, 8.42], [4.8, 0.72, 1.63], [5.1, 8.02, 5.05], [1.6, 8.84, 3.98], [6.5, 5.7, 7.13], [0.92, 2.91, 4.25], [1.96, 7.14, 5.95]]}}, "density": {"method": "It's an input.", "g_per_cm3": 2.98}, "pressure": {"method": "The static pressure at that density, in r²SCAN+rVV10 by our DFT code.", "known_error": "It was within 1.5 GPa of VASP's in 19 films. It depends on the quench, and isn't a prediction of a deposited film's stress.", "gpa": 4.4}, "thermal_conductivity": {"method": "Calculated by the harmonic theory of Allen and Feldman, in r²SCAN+rVV10 without spin, by our plane-wave PAW DFT code. That relaxed the cell's atoms again at its volume, to 0.003 eV/Å, and found its force constants by perturbation theory, at 500 eV and the k-point (¼, ¼, ¼). They were interpolated to 4×4×4 wavevectors, with the long-ranged forces of the Born charges. A mode's diffusivity sums its couplings to the others by the heat flux, and we gave that sum's delta function a Gaussian's standard deviation of 1.7 meV, which is four spacings of the lower half of the modes. The modes have Bose–Einstein statistics, and the structure is frozen at every temperature. Anharmonicity, the long free paths of sound waves, any electrons' heat and a film's interfaces are left out.", "known_error": "It failed its check, and can read far too low. For 17 films of silicon nitride, silicon and carbon at room temperature, it gave a median 0.7 of the measured value, and 0.4 to 1.0 for eight in ten. It told them apart no better than one constant does. Hydrogenated silicon came out at a third of the measured value, and a bulk diamond-like carbon at under a tenth. Three carbon films read 0.8 to 1.5 at room temperature, and 0.4 to 0.9 at 100 K.", "cautions": ["Some of these results are doubtful; see the notes after them."], "at_300_k_w_per_m_k": 1.24, "along_x_y_and_z_at_300_k_w_per_m_k": [1.21, 1.24, 1.27], "by_temperature_w_per_m_k": {"100 K": 0.469, "150 K": 0.752, "200 K": 0.966, "250 K": 1.12, "300 K": 1.24, "400 K": 1.4, "500 K": 1.49, "600 K": 1.55}, "notes_on_the_results": {"cautions": ["In this cell, halving or doubling the Gaussian changes the value at 100 K by 16%."]}}, "dielectric_response": {"method": "Perturbation theory in r²SCAN+rVV10 by our DFT code, on a shifted 2×2×2 mesh, with the ions' part from the harmonic modes at Γ. One soft mode can dominate that part in a cell.", "known_error": "These weren't checked against measurements, and defect levels in a quenched cell's gap can inflate them. In 16 cells the electronic constant was a median 7% above that of a method in VASP, and the static one 11%.", "electronic_dielectric_constant": 5.76, "static_dielectric_constant": 10.6, "mean_born_charges_e": {"H": -0.31, "N": -2.74, "Si": 2.8}}, "notes_on_the_results": {"remarks": ["1 of the 6 melts ended with crystallites or stacked layers, and is left out."]}, "run_times": ["r²SCAN+rVV10 relaxation, perturbation theory with a field and Allen–Feldman sums in our DFT code (107 atoms): 629 s on 16 vCPUs (AMD EPYC)."]}